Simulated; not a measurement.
{"material": "I-43d Y₂C₃(110) on Pm-3n V₃Sn(110)", "family": "joints between two conductors", "design": {"substrate": "V3Sn", "film": "Y2C3", "fit": 1}, "method": "One abrupt interface between two stoichiometric slabs in vacuum, at 0 K, with the film strained to the substrate. Indices are on the axes of each space group's standard setting. Each crystal was relaxed beforehand in r²SCAN+rVV10 in VASP. The learned potential PET-MAD ranked its faces and endings, and with D3 chose the arrangement, and but for magnetic metals and some other magnets set the film's thinning and inner displacements and each slab's far face, which DFT holds as they are. r²SCAN+rVV10 in our DFT code (PAW, 480 eV, dipole correction) relaxed up to 6 Å on each side of the interface, and the same atoms of each slab alone, for up to three pairs of endings. The values are those of the pair with the highest work of separation less the cost of its two cuts, which is the potential's less what the bare slabs gain in DFT.", "check_against_measurements": {"summary": "The works were compared with published values for 30 pairs. The 6 pairs of solid elements, whose values rest on estimated surface energies, were 0.27 J/m² off (root mean square), but the 24 of a metal on a carbide, nitride or boride, mostly measured as liquid drops and then raised by 28% (the median by which the solid metals' calculated surface energies exceed their liquids' measured surface tensions), were 1.3 J/m² too high on average, and their differences hardly beat predicting none (1.15 against 1.26 J/m²). The work functions of 41 faces, nearly all of elements, were 0.31 eV off, and 0.11 eV too low on average. Works between other compounds, and the distance, are unchecked. About a fifth of the library was added after this comparison: most of its magnets, ordered alloys and semimetals, every crystal of over 24 atoms, and those with Pr, Nd or a noble gas.", "properties": {"work of separation": {"bar": "missed, with an error in a change of 1.18 J/m², against a bar of 0.45 and 1.44 for predicting no change", "least_change_taken_as_resolved": "1.45 J/m²"}, "contact potential": {"bar": "missed, with an error in a change of 0.41 eV, against a bar of 0.30 and 0.82 for predicting no change", "least_change_taken_as_resolved": "0.45 eV"}}}, "warnings": ["Nothing tests how far the two crystals would react in time, or whether this interface could be grown. Other faces, endings or oxygen contents can give very different values."], "caution": "Some of these results are doubtful; see the notes after them.", "substrate": {"formula": "V3Sn", "space_group": "Pm-3n", "lattice_lengths_A": [4.928, 4.928, 4.928], "face": "(110)", "cells_in_the_ending": 1, "outer_planes_before_relaxing": "V₂, V₂ at 0.9 Å, V₂ at 1.7 Å, Sn₂ at 2.6 Å", "on_the_relaxed_bare_face": "each element's outermost atom lies at a depth of 0.0 Å for V and 2.6 Å for Sn", "bare_work_function_eV": 3.83}, "film": {"formula": "Y2C3", "space_group": "I-43d", "lattice_lengths_A": [8.221, 8.221, 8.221], "face": "(110)", "cells_in_the_ending": 1, "outer_planes_before_relaxing": "C, Y at 0.3 Å, C₃ at 1.1 Å, C at 1.5 Å", "on_the_relaxed_bare_face": "each element's outermost atom lies at a depth of 0.0 Å for C and 0.1 Å for Y", "note": "The lattice lengths are the unstrained crystal's, and the bare levels the strained film's.", "bare_work_function_eV": 2.7}, "fit": "2 cells of Y₂C₃(110) on 3 of V₃Sn(110), with [001] along [1-11], in 103.0 Å² and 176 atoms; the film is strained by +3.8% and +3.8% in the plane and −2.3% along its normal", "values": {"work_of_separation_J_per_m2": 4.2, "shortest_distance_across_A": 1.92, "contact_potential_eV": -1.12}, "standard_errors": {}, "definitions": {"work_of_separation_J_per_m2": "The energy to part the interface into two relaxed slabs, with the film still strained.", "shortest_distance_across_A": "The shortest distance between an atom of the substrate and one of the film.", "contact_potential_eV": "The film's work function less the substrate's, on the bare faces that join."}, "search": ["the learned potential PET-MAD, with D3's dispersion, relaxed 120 placings of 9 pairs of endings, and has a work of separation of 4.57 J/m² for this one", "V₃Sn ends, before relaxing and in one cell of its face, in V₂, V₂ at 0.9 Å, V₂ at 1.7 Å, Sn₂ at 2.6 Å", "Y₂C₃ ends, before relaxing and in one cell of its face, in C, Y at 0.3 Å, C₃ at 1.1 Å, C at 1.5 Å"], "other_endings": ["in the same DFT with Y₂C₃ ending in YC, Y at 0.6 Å, C₃ at 1.4 Å, C at 1.7 Å (the cut goes through a plane of Y₂C₂, and leaves it partly filled, with YC), which ranks 0.26 J/m² behind: contact potential −1.67 eV and work of separation 4.04 J/m², with a bare work function of 2.16 eV for Y₂C₃ and C–V nearest across (its joined cell's furthest atom, of V, moved 2.80 Å; less sure, for a rearranged joined cell and a slab that may have changed form)", "in the same DFT with Y₂C₃ ending in Y₂C, Y at 0.6 Å, C₃ at 1.4 Å, C at 1.7 Å, which ranks 0.90 J/m² behind: contact potential −0.94 eV and work of separation 3.27 J/m², with a bare work function of 2.89 eV for Y₂C₃ and C–V nearest across (its joined cell's furthest atom, of V, moved 1.70 Å; less sure, for a rearranged joined cell, a rearranged bare slab and a slab that may have changed form)"], "bonding": "shortest distance across 1.92 Å (C–V, the film's atom first); contacts within 1.17 times their covalent radii and 0.7 Å of both atoms' shortest: C–V 33.0 per nm² at 1.92–2.61 Å, Y–V 2.9 per nm² at 2.48–3.69 Å", "structure": {"cell_A": [[4.928, 6.969, 0.0], [-9.855, 6.969, 0.0], [0.0, 0.0, 38.4]], "symbols": "Sn Sn V V V V V V Sn Sn V V V V V V Sn Sn V V V V V V Sn Sn V V V V V V Sn Sn V V V V V V Sn Sn V V V V V V Sn Sn V V V V V V Sn Sn V V V V V V Sn Sn V V V V V V Sn Sn V V V V V V Sn Sn V V V V V V Sn Sn V V V V V V Y Y C Y C C C C Y C Y Y C Y C C C C Y C Y Y C Y C C C C Y C Y Y C Y C C C C Y C Y Y C Y C C C C Y C Y Y C Y C C C C Y C Y Y C Y C C C C Y C Y Y C Y C C C C Y C", "substrate_atoms": 96, "positions_from_the_learned_potential_A": [[-4.93, 6.98, 7.2], [-2.46, 10.44, 7.2], [-7.39, 6.14, 8.14], [-4.93, 11.28, 8.14], [-3.7, 8.71, 9.03], [-1.23, 8.71, 9.03], [-2.47, 11.38, 9.79], [-4.93, 13.01, 9.79], [-4.93, 10.45, 10.73], [-2.47, 6.97, 10.74], [-2.47, 9.58, 11.56], [-4.93, 7.84, 11.56], [-3.7, 12.2, 12.44], [-6.16, 5.23, 12.44], [-2.46, 7.84, 13.31], [-4.93, 9.58, 13.31], [-4.93, 6.97, 14.18], [-2.46, 10.45, 14.18], [-7.4, 6.09, 15.04], [-4.93, 11.35, 15.03], [-3.7, 8.73, 15.79], [-1.19, 8.75, 15.83], [-2.45, 11.31, 16.76], [-4.94, 13.04, 16.81], [-4.94, 10.35, 17.55], [-2.51, 7.15, 17.53], [-2.43, 9.65, 18.63], [-4.91, 7.75, 18.64], [-3.57, 11.96, 19.18], [-5.92, 5.28, 19.48], [-2.31, 7.95, 20.32], [-4.76, 9.61, 20.15], [0.0, 0.01, 7.2], [-7.39, 10.44, 7.2], [2.47, 6.14, 8.14], [0.0, 4.31, 8.14], [1.23, 1.74, 9.03], [-6.16, 8.71, 9.03], [2.46, 4.41, 9.79], [-0.0, 6.04, 9.79], [-0.0, 3.49, 10.73], [-7.39, 6.97, 10.74], [-7.39, 9.58, 11.56], [-0.0, 0.87, 11.56], [1.23, 5.23, 12.44], [-6.16, 12.2, 12.44], [-7.39, 7.84, 13.31], [-0.0, 2.61, 13.31], [0.0, 0.0, 14.18], [-7.39, 10.45, 14.18], [2.47, 6.11, 15.13], [-0.0, 4.36, 15.0], [-8.63, 8.69, 15.89], [-6.19, 8.67, 15.86], [2.48, 4.38, 16.78], [0.04, 6.13, 16.77], [0.02, 3.45, 17.57], [-7.37, 6.95, 17.63], [-7.44, 9.55, 18.57], [0.09, 0.95, 18.58], [1.12, 5.38, 19.7], [-6.36, 11.7, 19.48], [-6.96, 7.82, 20.25], [-0.05, 2.47, 20.23], [0.0, 6.98, 7.2], [-2.46, 3.47, 7.2], [-2.46, 6.14, 8.14], [-4.93, 4.31, 8.14], [1.23, 8.71, 9.03], [-1.23, 1.74, 9.03], [-2.47, 4.41, 9.79], [-4.93, 6.04, 9.79], [-0.0, 10.45, 10.73], [2.46, 6.97, 10.74], [-2.47, 2.61, 11.56], [-0.0, 7.84, 11.56], [-3.7, 5.23, 12.44], [-1.23, 5.23, 12.44], [2.46, 7.84, 13.31], [0.0, 9.58, 13.31], [-0.0, 6.97, 14.18], [-2.46, 3.48, 14.18], [-2.47, 6.1, 14.99], [-4.93, 4.37, 15.0], [1.28, 8.66, 15.93], [-1.26, 1.69, 15.93], [-2.45, 4.38, 16.77], [-4.93, 6.11, 16.77], [-4.93, 3.49, 17.56], [2.52, 6.97, 17.87], [-2.44, 2.75, 18.67], [-0.0, 7.89, 18.43], [-3.62, 5.25, 19.18], [-1.06, 5.47, 18.85], [2.03, 8.05, 20.5], [-0.11, 9.49, 20.18], [-1.6, 1.79, 31.2], [-0.49, 8.8, 31.16], [0.27, 3.49, 30.88], [-5.66, 5.71, 30.68], [-0.79, 4.04, 30.32], [0.22, 0.35, 30.41], [-3.29, 6.53, 30.24], [1.51, 8.51, 29.77], [-3.1, 4.0, 29.08], [0.47, 8.73, 28.86], [-1.77, 10.06, 28.43], [-8.18, 6.5, 28.53], [-5.58, 5.29, 28.43], [2.99, 7.48, 27.95], [-4.81, 4.88, 27.39], [-2.07, 3.27, 26.96], [-1.18, 4.26, 27.18], [0.37, 0.8, 26.93], [0.6, 9.26, 26.28], [-8.55, 7.4, 26.02], [-6.62, 5.46, 25.77], [-2.96, 5.47, 25.82], [2.36, 7.45, 25.53], [-0.76, 2.27, 25.21], [1.88, 8.25, 24.52], [-5.19, 4.33, 24.1], [-0.67, 10.06, 24.14], [-1.27, 4.74, 23.79], [-0.73, 7.64, 23.31], [-2.39, 5.46, 23.5], [-4.51, 6.43, 22.63], [-3.25, 3.05, 22.93], [-0.31, 1.61, 22.51], [-2.06, 10.83, 22.11], [-1.38, 1.49, 21.66], [-7.54, 5.74, 20.65], [-0.13, 7.19, 20.49], [-4.34, 4.36, 20.96], [-1.7, 5.25, 21.28], [-3.29, 3.48, 20.4], [-4.06, 8.76, 31.2], [-7.88, 8.8, 31.16], [-2.2, 10.46, 30.88], [1.74, 5.71, 30.68], [-3.26, 11.01, 30.32], [-2.25, 7.32, 30.41], [4.1, 6.53, 30.24], [-5.88, 8.51, 29.77], [-5.57, 10.97, 29.08], [-6.92, 8.73, 28.86], [0.69, 3.09, 28.43], [-0.79, 6.5, 28.53], [1.81, 5.29, 28.43], [-4.4, 7.48, 27.95], [2.58, 4.88, 27.39], [-4.54, 10.24, 26.96], [-3.65, 11.22, 27.18], [-2.1, 7.77, 26.93], [-6.79, 9.26, 26.28], [-1.16, 7.4, 26.02], [0.81, 5.49, 25.78], [-5.43, 12.43, 25.77], [-5.05, 7.42, 25.51], [-3.2, 9.18, 25.13], [-5.46, 8.08, 24.42], [2.46, 4.44, 24.18], [1.98, 3.13, 24.3], [-3.72, 11.31, 24.08], [-8.05, 7.79, 23.61], [-4.21, 12.28, 23.35], [2.66, 6.59, 23.08], [-5.67, 10.09, 22.94], [-2.79, 8.37, 22.43], [0.73, 3.97, 22.53], [-3.75, 8.88, 21.62], [0.72, 6.45, 21.44], [-6.8, 6.37, 21.64], [1.88, 3.56, 20.35], [-4.75, 13.43, 21.26], [-6.71, 9.92, 20.58]], "relaxed_positions_A": [[-4.93, 6.98, 7.2], [-2.46, 10.44, 7.2], [-7.39, 6.14, 8.14], [-4.93, 11.28, 8.14], [-3.7, 8.71, 9.03], [-1.23, 8.71, 9.03], [-2.47, 11.38, 9.79], [-4.93, 13.01, 9.79], [-4.93, 10.45, 10.73], [-2.47, 6.97, 10.74], [-2.47, 9.58, 11.56], [-4.93, 7.84, 11.56], [-3.7, 12.2, 12.44], [-6.16, 5.23, 12.44], [-2.46, 7.84, 13.31], [-4.93, 9.58, 13.31], [-4.93, 6.97, 14.18], [-2.46, 10.45, 14.18], [-7.4, 6.1, 15.02], [-4.93, 11.34, 15.04], [-3.71, 8.73, 15.79], [-1.17, 8.77, 15.84], [-2.44, 11.29, 16.81], [-4.96, 13.03, 16.84], [-4.93, 10.34, 17.56], [-2.49, 7.19, 17.54], [-2.41, 9.68, 18.68], [-4.94, 7.77, 18.64], [-3.56, 11.92, 19.23], [-5.84, 5.33, 19.5], [-2.26, 8.02, 20.37], [-4.74, 9.65, 20.19], [0.0, 0.01, 7.2], [-7.39, 10.44, 7.2], [2.47, 6.14, 8.14], [0.0, 4.31, 8.14], [1.23, 1.74, 9.03], [-6.16, 8.71, 9.03], [2.46, 4.41, 9.79], [-0.0, 6.04, 9.79], [-0.0, 3.49, 10.73], [-7.39, 6.97, 10.74], [-7.39, 9.58, 11.56], [-0.0, 0.87, 11.56], [1.23, 5.23, 12.44], [-6.16, 12.2, 12.44], [-7.39, 7.84, 13.31], [0.0, 2.61, 13.31], [0.0, 0.0, 14.18], [-7.39, 10.45, 14.18], [2.47, 6.11, 15.11], [-0.0, 4.36, 15.0], [-8.63, 8.69, 15.9], [-6.2, 8.68, 15.88], [2.5, 4.37, 16.8], [0.02, 6.13, 16.81], [0.02, 3.46, 17.59], [-7.37, 6.93, 17.64], [-7.45, 9.53, 18.58], [0.08, 0.94, 18.56], [1.1, 5.35, 19.66], [-6.37, 11.76, 19.51], [-6.95, 7.87, 20.27], [-0.12, 2.5, 20.26], [0.0, 6.98, 7.2], [-2.46, 3.47, 7.2], [-2.46, 6.14, 8.14], [-4.93, 4.31, 8.14], [1.23, 8.71, 9.03], [-1.23, 1.74, 9.03], [-2.47, 4.41, 9.79], [-4.93, 6.04, 9.79], [-0.0, 10.45, 10.73], [2.46, 6.97, 10.74], [-2.47, 2.61, 11.56], [-0.0, 7.84, 11.56], [-3.7, 5.23, 12.44], [-1.23, 5.23, 12.44], [2.46, 7.84, 13.31], [0.0, 9.58, 13.31], [0.0, 6.97, 14.18], [-2.46, 3.48, 14.18], [-2.46, 6.11, 15.0], [-4.93, 4.37, 15.0], [1.27, 8.69, 15.93], [-1.25, 1.68, 15.93], [-2.44, 4.4, 16.77], [-4.88, 6.12, 16.79], [-4.91, 3.5, 17.59], [2.51, 6.96, 17.85], [-2.46, 2.72, 18.69], [0.01, 7.88, 18.49], [-3.57, 5.29, 19.2], [-1.14, 5.44, 18.87], [2.08, 7.95, 20.52], [-0.08, 9.44, 20.25], [-1.61, 1.76, 31.26], [-0.5, 8.76, 31.22], [0.26, 3.45, 30.94], [-5.66, 5.67, 30.74], [-0.8, 4.0, 30.38], [0.21, 0.32, 30.47], [-3.3, 6.49, 30.3], [1.51, 8.47, 29.83], [-3.11, 3.97, 29.14], [0.46, 8.69, 28.92], [-1.78, 10.02, 28.49], [-8.19, 6.46, 28.59], [-5.59, 5.25, 28.49], [2.99, 7.44, 28.01], [-4.82, 4.84, 27.44], [-2.08, 3.23, 27.01], [-1.19, 4.22, 27.24], [0.36, 0.76, 26.98], [0.6, 9.22, 26.34], [-8.56, 7.36, 26.08], [-6.61, 5.41, 25.83], [-2.97, 5.42, 25.84], [2.38, 7.41, 25.56], [-0.7, 2.27, 25.26], [1.91, 8.24, 24.58], [-5.11, 4.32, 24.2], [-0.62, 10.04, 24.16], [-1.24, 4.79, 23.8], [-0.72, 7.65, 23.33], [-2.36, 5.49, 23.53], [-4.45, 6.46, 22.67], [-3.22, 3.04, 22.97], [-0.33, 1.68, 22.53], [-2.06, 10.87, 22.16], [-1.38, 1.45, 21.68], [-7.47, 5.75, 20.65], [-0.09, 7.18, 20.51], [-4.25, 4.38, 20.97], [-1.65, 5.24, 21.29], [-3.27, 3.49, 20.34], [-4.07, 8.72, 31.26], [-7.89, 8.76, 31.22], [-2.21, 10.42, 30.94], [1.73, 5.67, 30.74], [-3.26, 10.97, 30.38], [-2.26, 7.29, 30.47], [4.09, 6.49, 30.3], [-5.89, 8.47, 29.83], [-5.57, 10.94, 29.14], [-6.93, 8.69, 28.92], [0.69, 3.05, 28.49], [-0.8, 6.46, 28.59], [1.8, 5.25, 28.49], [-4.41, 7.44, 28.01], [2.57, 4.84, 27.44], [-4.55, 10.2, 27.01], [-3.66, 11.19, 27.24], [-2.1, 7.73, 26.98], [-6.79, 9.22, 26.34], [-1.17, 7.36, 26.08], [0.83, 5.44, 25.82], [-5.4, 12.39, 25.82], [-5.01, 7.4, 25.53], [-3.15, 9.19, 25.19], [-5.45, 8.06, 24.47], [2.45, 4.44, 24.2], [1.96, 3.13, 24.39], [-3.73, 11.33, 24.14], [-8.05, 7.76, 23.63], [-4.19, 12.28, 23.37], [2.73, 6.58, 23.14], [-5.65, 10.1, 23.01], [-2.81, 8.38, 22.5], [0.77, 4.02, 22.55], [-3.71, 8.92, 21.64], [0.74, 6.41, 21.45], [-6.77, 6.41, 21.66], [1.88, 3.53, 20.34], [-4.67, 13.48, 21.27], [-6.68, 9.97, 20.58]], "largest_force_eV_per_A": 0.056}, "notes_on_the_results": {"warnings": ["The joined cell has rearranged, moving an atom of C in Y₂C₃ by 1.8 Å, and another search could end elsewhere.", "In the joined cell, through much of the slab of Y₂C₃, some distances between neighbours have changed by about 0.4 Å beyond any strain, so it may no longer have the structure that is named."]}, "run_times": ["structure search with the learned potential PET-MAD and D3 (176 atoms): 1,046 s on 16 vCPUs (AMD EPYC).", "r²SCAN+rVV10 relaxation of a slab in our DFT code, 5 runs (80 to 176 atoms): 566 to 1,403 s each on 16 vCPUs (Intel Xeon).", "r²SCAN+rVV10 single point of a slab in our DFT code, 3 runs (176 atoms): 300 to 404 s each on 60 vCPUs (Intel Xeon).", "r²SCAN+rVV10 single point of a slab in our DFT code, 2 runs (80 to 96 atoms): 118 to 370 s each on 16 vCPUs (Intel Xeon).", "r²SCAN+rVV10 relaxation of a slab in our DFT code, 2 runs (80 atoms): 247 to 588 s each on 16 vCPUs (Intel Xeon).", "r²SCAN+rVV10 single point of a slab in our DFT code, 2 runs (80 atoms): 214 to 423 s each on 16 vCPUs (Intel Xeon)."]}